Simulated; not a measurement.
{"formula": "Sc4RhAg2In", "space_group": "R-3m", "property": "relaxed structure and formation energy", "method": {"name": "r²SCAN", "program": "dft", "known_error": "On alloys and other crystals with few anions or none in our tests, it missed measured formation enthalpies by 0.05 eV per atom and volumes by 1.5% on average. Its competing phases and elements may have used one too. Put on one zero, their energies agreed within 0.13 meV per atom in nine of ten, but about one magnetic run in fifty ended in another state."}, "notes": ["A learned potential took the relaxation's first steps, and DFT finished it. No distortion of lower symmetry was looked for, except any that an order of spins or orbitals brings, so the crystal may be unstable against one.", "The hull is built from a list of measured and predicted phases of these elements, in the same method. Most of those were relaxed by a learned potential and then loosely by DFT, which in a few left the potential's cell as it was.", "In our tests the cohesive energies of 22 transition metals missed by 0.4 eV per atom on average, and a compound carries its elements' errors in proportion.", "The states at the Fermi level are averaged over about 0.1 eV.", "A label such as Sc1 counts that element's sites, in the structure's order.", "The formation energy is relative to hcp Sc (ferromagnetic in r²SCAN, unlike the real metal; the moments lower that metal by about 40 meV per Sc atom), fcc Rh, fcc Ag and tetragonal In.", "Our list of phases has no other structure of this formula, so none was compared."], "values": {"formation_energy_eV_per_atom": -0.54, "energy_above_hull_meV_per_atom": 17, "cohesive_energy_eV_per_atom": 4.25, "band_gap_eV": 0.0, "states_at_fermi_level_per_eV_per_atom": 0.65, "unenhanced_sommerfeld_coefficient_mJ_per_K2_per_mol_of_atoms": 1.54, "density_g_per_cm3": 6.48, "volume_Å3_per_atom": 19.64, "magnetic_order": "none", "dimensions_of_bonding": 3, "is_polar": false, "nearest_neighbours_Å": {"Sc–Rh": 2.68, "Sc–Ag": 2.84, "Sc–In": 3.04}, "neighbours": {"Sc1": "1 Rh at 2.68 Å, 4 Ag (3 at 2.84 and 1 at 3.01 Å), 3 In at 3.04 Å and 3 Sc at 3.35 Å", "Sc2": "3 Rh at 2.90 Å, 4 Ag (1 at 2.93 and 3 at 3.08 Å), 1 In at 3.10 Å and 6 Sc (3 at 3.22 and 3 at 3.35 Å)", "Rh": "8 Sc (2 at 2.68 and 6 at 2.90 Å) [cube]", "Ag": "8 Sc at 2.84 to 3.08 Å and 3 In at 3.30 Å", "In": "8 Sc (6 at 3.04 and 2 at 3.10 Å) and 6 Ag at 3.30 Å"}, "shortest_distances_of_other_pairs_Å": {"Rh–Ag": 3.5}, "lowest_mixture_of_other_formulas": [{"formula": "ScAg2", "space_group": "I4/mmm", "share_of_atoms": 0.375, "formation_energy_eV_per_atom": -0.292, "structure_is_from": "the Materials Project"}, {"formula": "Sc2In", "space_group": "P6_3/mmc", "share_of_atoms": 0.375, "formation_energy_eV_per_atom": -0.477, "structure_is_from": "the Materials Project"}, {"formula": "ScRh", "space_group": "Pm-3m", "share_of_atoms": 0.25, "formation_energy_eV_per_atom": -1.075, "structure_is_from": "the Materials Project"}], "energy_above_that_mixture_meV_per_atom": 17}, "structure": {"cell": {"a": 4.82, "c": 23.429}, "sites": [["Sc", "6c", 0, 0, 0.1142], ["Sc", "6c", 0, 0, 0.3678], ["Rh", "3a", 0, 0, 0], ["Ag", "6c", 0, 0, 0.2426], ["In", "3b", 0, 0, 0.5]], "relaxed_in": "r²SCAN", "before_relaxation": {"source": "a calculated one from the Alexandria database", "space_group": "R-3m", "cell": {"a": 4.842, "c": 23.543}, "sites": [["Sc", "6c", 0, 0, 0.1146], ["Sc", "6c", 0, 0, 0.3681], ["Rh", "3a", 0, 0, 0], ["Ag", "6c", 0, 0, 0.2427], ["In", "3b", 0, 0, 0.5]]}}, "notes_on_the_results": {"notes": ["No lower state came from starting with parallel or opposed spins."]}, "run_times": {"relaxation_and_ground_state": ["The learned potential PET-MAD, first guess at the structure, which DFT may not use (8 atoms): 16 s on 4 vCPUs (Intel Xeon).", "r²SCAN single point, 11 runs: from 8 s (8 atoms, 64 k-points, spin-polarised) to 29 s (16 atoms, 121 k-points, spin-polarised, light settings) on 4 vCPUs (AMD EPYC), summing to 3.2 min.", "r²SCAN relaxation (8 atoms, 256 k-points, 6 steps): 22 s on 4 vCPUs (AMD EPYC).", "r²SCAN single point with band energies (8 atoms, 256 k-points, bands at 154 k-points): 9 s on 16 vCPUs (AMD EPYC).", "Together these used 18 vCPU-minutes."]}}